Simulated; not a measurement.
{"formula": "VCr4Al", "space_group": "P4/mmm", "property": "Bader charges", "method": {"name": "r²SCAN, with Bader's analysis of the density", "program": "our DFT code", "known_error": "In our tests on over 100 crystals, our DFT code's and VASP's mean charges of an element differed by 0.01 e in the median, and by about 0.3 e at most, in perchlorates, where our DFT code's match a calculation with all the electrons."}, "notes": ["A Bader charge is not an oxidation state: in a salt it's usually smaller, and in an alloy it also counts how the atoms share the space.", "Our own script averages the atoms' charges, and gives any maximum of the density on a bond between two like atoms of a non-metal or metalloid to those atoms.", "Electrons between the atoms, as in an electride, count as an atom's unless the density has a maximum there.", "The remaining notes are on the crystal's structure and ground state.", "r²SCAN puts the magnetic metals Cr, Fe and Co too low in energy beside many of their compounds, so one that has been made can seem unstable, most of all where that element is among its competing phases.", "r²SCAN can give a metal moments that are too large, or that the real one lacks, and can choose the wrong order.", "r²SCAN's large moments on Cr made several metals' volumes over 5% too large in our tests."], "values": {"mean_charges_e": {"V": 0.5, "Cr": -0.2, "Al": 0.31}, "mean_basin_volumes_Å3": {"V": 11.8, "Cr": 13.8, "Al": 12.6}}, "structure": {"cell": {"a": 2.98, "c": 8.987}, "sites": [["V", "1a", 0, 0, 0], ["Cr", "2g", 0, 0, 0.3234], ["Cr", "2h", 0.5, 0.5, 0.1686], ["Al", "1d", 0.5, 0.5, 0.5]], "relaxed_in": "r²SCAN", "starting_structure": "a calculated one from the Alexandria database"}, "ground_state": {"method": "r²SCAN", "program": "our DFT code", "energy_above_hull_meV_per_atom": 65, "magnetic_order": "ferrimagnetic"}, "run_times": {"this_property": ["Our DFT code, r²SCAN single point with Bader charges (6 atoms, 1,152 k-points, spin-polarised): 77 s on 4 vCPUs (Intel Xeon)."]}}